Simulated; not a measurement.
{"formula": "WB", "space_group": "I4_1/amd", "property": "the elastic constants, and the bulk, shear and Young's moduli, in a hybrid", "method": {"name": "small strains in a hybrid, starting from the crystal as relaxed in B3LYP", "program": "dft", "run_in": "B3LYP", "as_run": ["The DFT code strained the relaxed crystal in B3LYP. Its stresses are corrected for a coarse k-mesh by runs of r²SCAN. r²SCAN has next to no gap there, so a second coarse mesh checks that correction. With unscreened exchange a metal's shear constants may be further off."], "in_general": "The crystal is strained slightly along each independent direction, in the hybrid that relaxed it and its own magnetic order. Each cell's atoms are relaxed on a coarse k-mesh, and r²SCAN's change of stress on a fine one corrects for that, except in a magnetic or correlated insulator, or where a strain nearly closes r²SCAN's gap. The moduli are Hill's means at 0 K. The DFT code relaxes the crystal and each strained cell's atoms, and gives the stresses. Our own scripts combine them and fit the constants.", "caveats": ["Those differ slightly, which adds to the error of any difference between the runs, and can by itself fail a check."]}, "caution": "Some of these results are doubtful; see the notes after them.", "values": {"bulk_modulus_in_GPa": 343, "shear_modulus_in_GPa": 199, "Young's_modulus_in_GPa": 500}, "structure": {"origin_choice": 2, "cell": {"a": 3.148, "c": 17.042}, "sites": [["W", "8e", 0, 0.25, 0.0718], ["B", "8e", 0, 0.25, 0.219]], "relaxed_in": "B3LYP", "starting_structure": "a measured one from the Crystallography Open Database"}, "notes_on_the_results": {"notes": ["The DFT code strained the relaxed crystal in B3LYP. Its stresses are corrected for a coarse k-mesh by runs of r²SCAN. r²SCAN has next to no gap there, so a second coarse mesh checks that correction. With unscreened exchange a metal's shear constants may be further off.", "Elastic constants in GPa (atoms relaxed under strains of about 2%, x along a and y in the plane of a and b): C₁₁ = 567, C₁₂ = 230, C₁₃ = 231, C₃₃ = 572, C₄₄ = 214, C₆₆ = 237.", "A polycrystal, by Hill's mean: bulk modulus 343 GPa, shear modulus 199 GPa, Young's modulus 500 GPa, Poisson's ratio 0.26.", "With 243 k-points on the coarse mesh in place of 144, the bulk and shear moduli are 343 and 197 GPa, and single strains' stiffnesses move by up to 5%.", "Held at B3LYP's lattice and not its own, and with its atoms relaxed, r²SCAN gives a bulk modulus of 331 GPa and a shear modulus of 205 GPa."], "on_the_method": {"caveats": ["With 243 k-points on the coarse mesh in place of 144, the bulk and shear moduli are 343 and 197 GPa, and single strains' stiffnesses move by up to 5%."]}}, "run_times": {"this_calculation": ["r²SCAN relaxation in a fixed cell for the elastic constants, 5 runs (8 atoms, 21×21×21 k-mesh): from 49 s (4 steps) to 5.9 min (5 steps) on 16 vCPUs, summing to 16 min.", "B3LYP relaxation in a fixed cell for the elastic constants, 4 runs (8 atoms, 144 k-points, 5 steps): 8.2 to 89 min each on 16 vCPUs, summing to 3.5 h.", "r²SCAN single point for the elastic constants, 8 runs (8 atoms): from 3 s (144 k-points) to 7 s (243 k-points) on 4 vCPUs, summing to 42 s.", "r²SCAN single point for the elastic constants, 4 runs (8 atoms, 21×21×21 k-mesh): 12 to 39 s each on 16 vCPUs, summing to 2.0 min.", "B3LYP single point for the elastic constants, 4 runs (8 atoms, 243 k-points): 21 to 74 s each on 16 vCPUs, summing to 2.5 min.", "Together these used 61 vCPU-hours."]}}